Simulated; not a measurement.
{"material": "amorphous Nb₅₈Ti₃₂Zr₁₀ oxide", "family": "optical oxide films and glasses", "design": {"base": "Nb", "second": "Zr", "second_percent": 10, "third": "Ti", "third_percent": 32, "fourth": null, "fourth_percent": 0}, "nominal_atomic_percent": {"Nb": 17.63, "O": 69.6, "Ti": 9.73, "Zr": 3.04}, "method": "One cell of this glass, which learned potentials quenched from the melt and DFT then relaxed. One cell's values scatter about the glass's. Springs kept the hot anions from pairing. So fast a quench leaves more disorder than a real glass has, and the composition may really crystallise or unmix. VASP then calculated the cells in r²SCAN+rVV10 at one k-point, without spin. A cell counts as relaxed if no force is over 0.15 eV/Å. A learned potential proposes how the ions follow a strain or a field, and directions in which it slides are pinned. That can leave one cell's modulus a fifth too high. The moduli are Voigt's averages, an upper bound. Neighbours are counted within 1.32 times the cation's usual distance to its three nearest anions, and their means are over the cations. The mean bond length averages each kind of bond's median. The formation energy is from the elements' crystals and molecules, whose runs had their own cutoff and k-meshes, with no correction. The electrons' responses are plain r²SCAN's. The spectrum is of independent electrons on a finer mesh, with the empty bands raised by HSE06's shift. Tauc's line is fitted where α is 30,000 to 200,000 per cm, and no gap is given where it ends well below the cells' lowest transitions. The index is at 633 nm, from ε∞ in a finite field, with that spectrum's dispersion.", "check_against_measurements": {"summary": "Against measurements on dense films and bulk glasses of oxides and oxynitrides, this method's mean error, and its root-mean-square error in a change, were: density 1% low and 5% (45 cases); Young's modulus 18% low and 21% (29 cases); index 1% high and 3% (34 cases); dielectric constant κ 3% low and 37% (76 cases); Tauc gap 13% low and 23% (31 cases, and 1 with no value). Over amorphous materials of all sorts, they were 1% high and 2% for 50 bond lengths, and 1% high and 13% for 53 coordination numbers. No formation energy or thermal conductivity was compared.", "properties": {"density": {"bar": "met", "least_change_taken_as_resolved": "12%"}, "Young's modulus": {"bar": "missed, with an error in a change of 21% (23% among films), against a bar of 11% and 64% for predicting no change", "least_change_taken_as_resolved": "26%"}, "refractive index": {"bar": "missed, with an error in a change of 4.1% among films, against a bar of 3.5% and 19% for predicting no change", "least_change_taken_as_resolved": "7%"}, "dielectric constant κ": {"bar": "missed, with an error in a change of 37% (45% among films), against a bar of 15% and 90% for predicting no change", "least_change_taken_as_resolved": "57%"}, "Tauc gap": {"bar": "missed, with an error in a change of 23%, against a bar of 9% and 39% for predicting no change", "least_change_taken_as_resolved": "26%"}, "mean bond length": {"bar": "missed, with an error in a change of 2.7% among films, against a bar of 2% and 22% for predicting no change", "least_change_taken_as_resolved": "4%"}, "mean coordination number": {"bar": "missed, with an error in a change of 13% (15% among films), against a bar of 10% and 69% for predicting no change", "least_change_taken_as_resolved": "17%"}}}, "atoms_in_the_cell": {"Nb": 18, "O": 71, "Ti": 10, "Zr": 3}, "density_g_per_cm3": 4.363, "youngs_modulus_gpa": 94.26, "mean_coordination": 5.548, "mean_bond_length_angstrom": 1.963, "formation_energy_ev_per_atom": -3.033, "bulk_modulus_gpa": 73.137, "shear_modulus_gpa": 36.672, "failures": [], "structure_from_the_learned_potential": {"cubic_cell_side_angstrom": 11.078, "positions_angstrom": {"Nb": [[7.536, 10.83, 5.614], [9.898, 5.92, 7.884], [6.343, 7.911, 1.528], [10.436, 9.632, 0.438], [9.413, 8.898, 3.315], [1.869, 4.056, 6.56], [6.647, 7.165, 9.279], [11.022, 3.665, 10.586], [3.387, 7.652, 0.026], [4.077, 0.157, 1.484], [2.004, 10.473, 10.078], [7.191, 2.116, 3.241], [3.535, 1.803, 8.829], [4.636, 9.759, 4.87], [7.678, 5.999, 4.371], [8.36, 1.865, 8.306], [1.276, 9.65, 5.35], [2.786, 6.583, 4.581]], "O": [[3.258, 9.749, 0.469], [5.446, 7.564, 7.775], [1.639, 6.606, 3.139], [5.509, 5.35, 9.088], [4.238, 1.37, 7.217], [7.154, 1.112, 7.182], [2.943, 3.475, 8.064], [3.321, 2.996, 5.077], [8.327, 9.892, 6.947], [9.395, 10.457, 1.855], [9.193, 5.082, 6.248], [1.762, 7.898, 5.733], [0.364, 10.704, 6.653], [5.592, 0.525, 5.186], [5.59, 0.921, 0.853], [10.352, 8.087, 1.702], [7.904, 2.291, 1.522], [7.098, 0.342, 2.944], [7.877, 4.126, 4.084], [3.359, 5.626, 6.403], [8.981, 10.354, 10.531], [3.609, 5.887, 10.759], [11.019, 5.318, 1.448], [3.972, 5.246, 3.713], [4.045, 9.566, 6.708], [9.632, 2.391, 6.842], [10.489, 3.767, 4.049], [2.648, 8.646, 9.247], [6.333, 4.34, 0.388], [4.633, 10.183, 2.93], [1.649, 0.932, 8.746], [0.218, 9.374, 3.898], [3.941, 3.64, 1.275], [8.983, 10.275, 4.52], [7.85, 3.55, 8.927], [4.986, 8.178, 10.079], [7.575, 8.72, 9.08], [3.936, 10.797, 9.157], [10.19, 7.666, 7.57], [10.745, 5.594, 9.775], [0.933, 10.645, 0.653], [0.309, 2.367, 0.888], [9.2, 7.177, 4.233], [8.149, 6.144, 8.602], [9.932, 8.015, 10.363], [1.433, 5.052, 4.952], [4.121, 7.954, 4.448], [8.235, 1.765, 4.806], [9.213, 4.006, 0.132], [5.722, 3.612, 6.444], [9.706, 0.42, 8.417], [7.662, 8.653, 2.733], [6.558, 6.218, 5.78], [1.888, 3.76, 10.665], [6.504, 9.576, 0.712], [2.722, 10.554, 4.716], [6.464, 9.308, 5.149], [2.873, 1.16, 10.923], [1.063, 2.369, 6.415], [7.02, 6.913, 0.142], [0.522, 4.942, 7.452], [0.308, 9.813, 9.529], [1.864, 3.677, 2.668], [3.109, 1.476, 2.388], [7.754, 1.437, 10.197], [4.824, 2.732, 9.8], [5.442, 2.725, 3.667], [1.453, 7.545, 0.241], [10.683, 2.658, 9.13], [4.453, 7.627, 1.612], [6.68, 6.385, 2.911]], "Ti": [[2.121, 2.551, 0.987], [10.929, 6.759, 0.246], [4.705, 4.318, 10.764], [4.245, 9.083, 8.446], [0.646, 4.894, 3.125], [3.758, 3.572, 3.198], [9.278, 3.444, 5.278], [4.872, 2.243, 5.692], [0.153, 1.252, 7.567], [7.673, 3.287, 10.825]], "Zr": [[5.211, 5.449, 7.111], [9.433, 9.412, 8.622], [7.621, 0.17, 0.822]]}}, "structure_relaxed_by_dft": {"cubic_cell_side_angstrom": 11.066, "positions_angstrom": {"Nb": [[7.535, 10.828, 5.59], [9.889, 5.903, 7.864], [6.313, 7.929, 1.543], [10.448, 9.606, 0.429], [9.422, 8.896, 3.308], [1.873, 4.039, 6.539], [6.653, 7.142, 9.293], [11.0, 3.661, 10.587], [3.376, 7.646, 0.038], [4.107, 0.152, 1.47], [2.004, 10.452, 10.055], [7.188, 2.14, 3.228], [3.53, 1.819, 8.842], [4.652, 9.735, 4.849], [7.657, 5.988, 4.398], [8.331, 1.864, 8.31], [1.284, 9.654, 5.329], [2.788, 6.584, 4.57]], "O": [[3.263, 9.745, 0.452], [5.438, 7.526, 7.792], [1.627, 6.598, 3.127], [5.497, 5.337, 9.114], [4.203, 1.353, 7.212], [7.132, 1.124, 7.169], [2.985, 3.505, 8.042], [3.311, 2.992, 5.07], [8.312, 9.891, 6.937], [9.429, 10.454, 1.851], [9.157, 5.078, 6.219], [1.759, 7.894, 5.706], [0.36, 10.677, 6.654], [5.592, 0.514, 5.18], [5.606, 0.975, 0.879], [10.332, 8.062, 1.693], [7.929, 2.292, 1.521], [7.112, 0.351, 2.963], [7.872, 4.116, 4.06], [3.347, 5.634, 6.369], [8.977, 10.33, 10.527], [3.564, 5.872, 10.767], [11.048, 5.281, 1.405], [3.983, 5.242, 3.69], [4.054, 9.53, 6.699], [9.618, 2.372, 6.838], [10.481, 3.745, 4.045], [2.64, 8.654, 9.214], [6.319, 4.337, 0.42], [4.652, 10.161, 2.92], [1.637, 0.941, 8.759], [0.246, 9.382, 3.858], [3.931, 3.613, 1.271], [8.997, 10.268, 4.521], [7.818, 3.547, 8.916], [4.958, 8.158, 10.081], [7.543, 8.723, 9.082], [3.935, 10.795, 9.143], [10.177, 7.645, 7.543], [10.753, 5.586, 9.752], [0.947, 10.655, 0.629], [0.3, 2.359, 0.895], [9.163, 7.182, 4.229], [8.15, 6.126, 8.617], [9.914, 8.001, 10.343], [1.432, 5.038, 4.929], [4.142, 7.934, 4.437], [8.223, 1.766, 4.803], [9.183, 4.046, 0.116], [5.711, 3.597, 6.439], [9.688, 0.42, 8.417], [7.681, 8.671, 2.682], [6.542, 6.197, 5.815], [1.886, 3.72, 10.631], [6.434, 9.604, 0.715], [2.744, 10.558, 4.729], [6.479, 9.286, 5.114], [2.899, 1.165, 10.899], [1.053, 2.367, 6.422], [7.006, 6.92, 0.168], [0.519, 4.924, 7.426], [0.302, 9.791, 9.504], [1.861, 3.668, 2.657], [3.098, 1.444, 2.373], [7.748, 1.431, 10.192], [4.842, 2.73, 9.792], [5.426, 2.712, 3.662], [1.423, 7.609, 0.231], [10.637, 2.657, 9.129], [4.416, 7.62, 1.628], [6.65, 6.447, 2.963]], "Ti": [[2.117, 2.528, 0.99], [10.922, 6.745, 0.234], [4.697, 4.319, 10.765], [4.252, 9.079, 8.436], [0.648, 4.88, 3.123], [3.76, 3.569, 3.202], [9.273, 3.422, 5.279], [4.856, 2.221, 5.707], [0.139, 1.226, 7.572], [7.653, 3.287, 10.82]], "Zr": [[5.183, 5.428, 7.128], [9.412, 9.393, 8.606], [7.636, 0.161, 0.837]]}}, "run_times": ["melt and quench on the learned potential PET-MAD-S 1.6 (with VASP's single points, to correct its pressure), 6 runs (102 atoms): 7,778 to 8,838 s each on 4 vCPUs (AMD EPYC).", "r²SCAN+rVV10 relaxation in VASP, 6 runs (102 atoms): 632 to 2,081 s each on 16 vCPUs (AMD EPYC).", "r²SCAN response to a field in VASP, 4 runs (102 atoms): 1,855 to 3,014 s each on 16 vCPUs (AMD EPYC, Intel Xeon).", "r²SCAN+rVV10 force constants in VASP, 4 runs (102 atoms): 628 to 1,128 s each on 16 vCPUs (AMD EPYC, Intel Xeon).", "r²SCAN+rVV10 elastic constants in VASP, 6 runs (102 atoms): 1,216 to 1,937 s each on 16 vCPUs (AMD EPYC, Intel Xeon).", "HSE06 levels in VASP, 4 runs (102 atoms): 325 to 398 s each on 16 vCPUs (AMD EPYC).", "r²SCAN optical spectrum in VASP, 4 runs (102 atoms): 953 to 1,189 s each on 16 vCPUs (AMD EPYC, Intel Xeon).", "r²SCAN response to a field in VASP (again, by damped steps, as the Born charges had missed their sum rule) (102 atoms): 5,232 s on 16 vCPUs (Intel Xeon)."]}